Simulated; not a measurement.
{"formula": "Eu2(CN2)F2", "space_group": "P-3m1", "property": "Bader charges", "method": {"name": "r²SCAN, with Bader's analysis of the density", "program": "our DFT code", "known_error": "In our tests on over 100 crystals, our DFT code's and VASP's mean charges of an element differed by 0.01 e in the median, and by about 0.3 e at most, in perchlorates, where our DFT code's match a calculation with all the electrons."}, "notes": ["A Bader charge is not an oxidation state: in a salt it's usually smaller, and in an alloy it also counts how the atoms share the space.", "Our own script averages the atoms' charges, and gives any maximum of the density on a bond between two like atoms of a non-metal or metalloid to those atoms.", "The remaining notes are on the crystal's structure and ground state.", "r²SCAN can make the volume of a compound of divalent Eu 5% too small.", "r²SCAN puts europium's filled 4f states too high, so the real gap may be much wider than r²SCAN's.", "r²SCAN can choose the wrong magnetic order, or give one to a crystal that really has none."], "caution": "The crystal's structure or ground state is in some doubt; see the notes after the results.", "structure": {"cell": {"a": 4.012, "c": 8.296}, "sites": [["Eu", "2d", "1/3", "2/3", 0.2945], ["C", "1a", 0, 0, 0], ["N", "2c", 0, 0, 0.1486], ["F", "2d", "1/3", "2/3", 0.5948]], "relaxed_in": "r²SCAN", "starting_structure": "a calculated one, made by putting other elements into a structure from the Materials Project or the Crystallography Open Database and relaxing it with the learned potential PET-OMat"}, "values": {"mean_charges_e": {"Eu": 1.66, "C": 1.67, "N": -1.65, "F": -0.85}, "mean_basin_volumes_Å3": {"Eu": 19.2, "C": 8.6, "N": 19.6, "F": 14.8}}, "ground_state": {"method": "r²SCAN", "program": "our DFT code", "energy_above_hull_meV_per_atom": 13, "magnetic_order": "ferromagnetic", "kind_of_order_is_decided_in_this_method": false}, "notes_on_the_results": {"notes": ["The remaining notes are on the crystal's structure and ground state.", "The magnetic order is undecided, since the lowest states are too close to rank with confidence."]}, "run_times": {"this_property": ["Our DFT code, r²SCAN single point with Bader charges (7 atoms, 450 k-points, spin-polarised): 65 s on 4 vCPUs (Intel Xeon)."]}}